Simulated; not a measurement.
{"formula": "SbOF3", "space_group": "P-1", "property": "relaxed structure and formation energy", "method": {"name": "r²SCAN+rVV10", "program": "dft", "known_error": "On layered crystals in our tests, it missed measured formation enthalpies by 0.08 eV per atom and volumes by 1.9% on average; but in 131 F-rich crystals, r²SCAN+rVV10, mostly without a U, made every volume smaller than the measured one, by 6% on average. Its competing phases and elements may have used any of our builds. Put on one zero, their energies agreed within 0.13 meV per atom in nine of ten, but about one magnetic run in fifty ended in another state."}, "notes": ["The values with spin–orbit coupling rest on a further run, with no atom moved. All the others leave it out.", "The hull is built from a list of measured and predicted phases of these elements, in the same method. Most of those were relaxed by a learned potential and then loosely by DFT, which in a few left the potential's cell as it was.", "A label such as Sb1 counts that element's sites, in the structure's order.", "The formation energy is relative to rhombohedral Sb, O₂ molecules and F₂ molecules.", "The gap of a halide in r²SCAN+rVV10 is typically 25 to 35% too narrow, by our tests."], "caution": "Some of these results are doubtful; see the notes after them.", "values": {"formation_energy_eV_per_atom": -2.146, "energy_above_hull_meV_per_atom": 33, "cohesive_energy_eV_per_atom": 3.81, "band_gap_eV": 3.66, "gap_is_direct": false, "least_direct_gap_eV": 3.71, "density_g_per_cm3": 4.23, "volume_Å3_per_atom": 15.3, "magnetic_order": "none", "formation_energy_with_spin_orbit_eV_per_atom": -2.138, "band_gap_with_spin_orbit_eV": 3.67, "least_direct_gap_with_spin_orbit_eV": 3.71, "dimensions_of_bonding": 2, "is_polar": false, "nearest_neighbours_Å": {"Sb–F": 1.86, "Sb–O": 1.9}, "neighbours": {"Sb1 and Sb2": "4 F at 1.86 to 2.08 Å and 2 O at 1.90 to 1.91 Å", "O1 and O2": "2 Sb at 1.90 to 1.91 Å (129 to 130° apart)", "F1 and F3": "2 Sb at 2.05 to 2.08 Å (108 to 109° apart)", "F2, F4, F5 and F6": "1 Sb at 1.86 to 1.87 Å"}, "shortest_distances_of_other_pairs_Å": {"Sb–Sb": 3.34}, "lowest_mixture_of_other_formulas": [{"formula": "SbF5", "space_group": "I4/m", "share_of_atoms": 0.6, "formation_energy_eV_per_atom": -2.438, "structure_is_by_analogy": true}, {"formula": "SbO2F", "space_group": "P2_1/c", "share_of_atoms": 0.4, "formation_energy_eV_per_atom": -1.791, "structure_is_from": "our own calculations"}], "energy_above_that_mixture_meV_per_atom": 33}, "structure": {"cell": {"a": 5.428, "b": 7.787, "c": 8.277, "alpha": 95.44, "beta": 115.02, "gamma": 100.42}, "sites": [["Sb", "2i", 0.0284, 0.0281, 0.2103], ["Sb", "2i", 0.0877, 0.3159, 0.5736], ["O", "2i", 0.0314, 0.7688, 0.6785], ["O", "2i", 0.1288, 0.8903, 0.3969], ["F", "2i", 0.0641, 0.8587, 0.0159], ["F", "2i", 0.184, 0.4475, 0.8003], ["F", "2i", 0.2336, 0.559, 0.5192], ["F", "2i", 0.3437, 0.1038, 0.9061], ["F", "2i", 0.4011, 0.1293, 0.2699], ["F", "2i", 0.4458, 0.2766, 0.6463]], "relaxed_in": "r²SCAN+rVV10", "before_relaxation": {"source": "a calculated one from the Alexandria database", "space_group": "P-1", "cell": {"a": 6.634, "b": 7.909, "c": 8.326, "alpha": 94.06, "beta": 112.83, "gamma": 110.18}, "sites": [["Sb", "2i", 0.0193, 0.0337, 0.2101], ["Sb", "2i", 0.1007, 0.3367, 0.5769], ["O", "2i", 0.0172, 0.7627, 0.678], ["O", "2i", 0.0908, 0.8951, 0.3915], ["F", "2i", 0.0357, 0.8577, 0.0163], ["F", "2i", 0.1934, 0.4766, 0.806], ["F", "2i", 0.194, 0.5925, 0.5074], ["F", "2i", 0.3134, 0.1154, 0.9079], ["F", "2i", 0.3476, 0.163, 0.273], ["F", "2i", 0.4103, 0.3431, 0.6408]]}}, "notes_on_the_results": {"notes": ["DFT reaches this structure both by itself and after a learned potential has taken the relaxation's first steps. No distortion of lower symmetry was looked for, except any that an order of spins or orbitals brings, so the crystal may be unstable against one.", "The crystal's relaxation moved far from the starting structure.", "Through its 2 O and 4 F, each Sb shares an edge with 1 Sb, and corners with 2 Sb (Sb–O–Sb 129 to 130°).", "The strongest bonds, judged by their lengths, form layers, and the shortest contact between those is F–F at 2.67 Å.", "Another structure of this formula, one built by analogy with a form of IOF₃, in space group P2_12_12_1, whose strongest bonds, judged by their lengths, form a three-dimensional network, lies 27 meV per atom below the crystal. That structure has a formation energy of −2.173 eV per atom and 12.8 Å³ per atom, and is listed with 20 atoms in its primitive cell. On its own mesh of k-points, that structure's gap is 3.0 eV in r²SCAN+rVV10.", "No moments survive from a start with parallel spins.", "The band gap is indirect, from the zone-boundary point k = (0, 0.5, 0) to Γ. The least direct gap lies at Γ. Here k is in the reciprocal axes of the conventional cell."]}, "run_times": {"relaxation_and_ground_state": ["The learned potential PET-MAD, first guess at the structure, which DFT may not use (20 atoms): 14 s on 4 vCPUs (AMD EPYC).", "r²SCAN+rVV10 single point, 2 runs (20 atoms, 36 k-points, spin-polarised): 11 to 12 s each on 16 vCPUs (AMD EPYC).", "r²SCAN+rVV10 single point (20 atoms, 24 k-points): 15 s on 4 vCPUs (AMD EPYC).", "r²SCAN+rVV10 relaxation, 5 runs (20 atoms): from 8 s (40 k-points, 2 steps) to 20 s (36 k-points, 11 steps) on 16 vCPUs (AMD EPYC), summing to 64 s.", "r²SCAN+rVV10 single point with band energies, 2 runs (20 atoms, 40 k-points): 10 s (bands at 14 k-points) and 16 s (bands at 128 k-points) on 16 vCPUs (AMD EPYC).", "r²SCAN+rVV10+SOC single point with band energies (20 atoms, 24 k-points, bands at 14 k-points): 15 s on 16 vCPUs (AMD EPYC).", "Together these used 36 vCPU-minutes."]}}